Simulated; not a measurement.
{"formula": "Li3Pa2USe6", "space_group": "C2/m", "property": "band gap", "method": {"name": "HSE06, without phonons or spin–orbit coupling", "program": "dft", "known_error": "We have no test on such magnets, and in our tests on four magnetic dioxides of actinides HSE06 missed the measured gap by 0.3 eV on average."}, "notes": ["Whether the gap is direct is judged in the zone of the magnetic cell, which is twice as large as the crystal's primitive cell and folds its bands.", "HSE06 with spin–orbit coupling isn't set up here for magnets.", "Spin–orbit coupling, which is left out, splits a partly filled f shell, and may change this gap markedly.", "The remaining notes are on the crystal's structure and ground state.", "Few compounds of Pa have been made, so a missing competing phase is likelier than usual.", "A partly filled 5f shell has several states in r²SCAN, and a calculation can end in one that is up to 0.1 eV per atom above the lowest, with another gap and another ranking of the magnetic orders.", "The ground state's moments on protactinium and uranium are the spins alone, without the orbital moments that spin–orbit coupling brings. The real moments on protactinium and uranium, and their order, may be quite different, or they may vanish.", "r²SCAN puts the filled 5f levels of protactinium and uranium too high and the empty ones too low, which can close a gap.", "r²SCAN can give a metal moments that are too large, or that the real one lacks, and can choose the wrong order."], "caution": "Some of these results are doubtful; see the notes after them.", "structure": {"cell": {"a": 17.888, "b": 4.015, "c": 8.191, "beta": 104.34}, "sites": [["Li", "2a", 0, 0, 0], ["Li", "4i", 0.3318, 0, 0.6626], ["Pa", "4i", 0.3238, 0, 0.1447], ["U", "2c", 0, 0, 0.5], ["Se", "4i", 0.1577, 0, 0.1033], ["Se", "4i", 0.169, 0, 0.5886], ["Se", "4i", 0.5056, 0, 0.7606]], "relaxed_in": "r²SCAN", "starting_structure": "a calculated one from the Alexandria database"}, "values": {"band_gap_eV": 0.33, "gap_type": "indirect", "least_direct_gap_eV": 0.49, "band_gap_with_spin_orbit_eV": null}, "ground_state": {"method": "r²SCAN", "program": "dft", "energy_above_hull_meV_per_atom": 29, "band_gap_eV": 0.0, "band_gap_with_spin_orbit_eV": 0.0, "magnetic_order": "antiferromagnetic", "kind_of_order_is_decided_in_this_method": false}, "notes_on_the_results": {"notes": ["HSE06's state is the lower of two that were found with the d or f orbitals filled differently, by 7 meV per atom.", "The remaining notes are on the crystal's structure and ground state.", "The magnetic order is undecided, since the lowest states are too close to rank with confidence."]}, "run_times": {"this_property": ["HSE06 single point with band energies, 3 runs (24 atoms, 24 k-points, spin-polarised): from 31 min (bands at 4 k-points) to 2.2 h (bands at 7 k-points) on 32 vCPUs (Intel Xeon), summing to 4.7 h.", "PBEsol+U single point, 2 runs (24 atoms, 5 k-points, spin-polarised): 54 s to 6.8 min each on 4 vCPUs (Intel Xeon).", "PBEsol+U search for the lowest filling of the orbitals (24 atoms, 5 k-points, spin-polarised, light settings): 18 min on 4 vCPUs (Intel Xeon).", "Together these used 152 vCPU-hours."]}}